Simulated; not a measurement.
{"formula": "YRh3SiB", "space_group": "P-6m2", "property": "optical response and colour of a metal", "method": {"name": "r²SCAN", "program": "dft", "known_error": "In our tests on 21 metals, its reflectance near 633 nm missed the measured one by 4 percentage points in the median, but by 19 to 28 in copper, TiN and AuAl₂, and in an earlier test by 38 in VN."}, "notes": ["The spectrum is that of independent particles, without local fields or spin–orbit coupling. The free electrons' damping isn't calculated, but taken as 0.1 eV. The transitions between bands are smeared by 0.1 eV, and their lifetimes, which would smooth peaks and dips, are left out.", "A reflectance is a flat surface's at normal incidence, and the colour is that of its mirror reflection in daylight. They and ε are means over polarisations. The film is free-standing and has that mean ε, and the sunlight is AM1.5G. The sphere is far smaller than the wavelength, and a value for a range is a mean over photon energy.", "The lowest plasmon is taken as the first energy at which ε₁ rises through zero with an ε₂ under 2, or under 5 if that zero is sharp. The strongest peak of energy loss can lie far higher. Over 8 eV ε₁ often grazes zero, so the plasmon can be many eV wide, and another zero could have counted. Its energy hasn't been tested against measurement."], "structure": {"cell": {"a": 5.465, "c": 3.383}, "sites": [["Y", "1a", 0, 0, 0], ["Rh", "3k", 0.5065, 0.4935, 0.5], ["Si", "1c", "1/3", "2/3", 0], ["B", "1e", "2/3", "1/3", 0]], "relaxed_in": "r²SCAN", "starting_structure": "a calculated one from the Materials Project"}, "values": {"unscreened_plasma_energy_of_free_electrons_eV": 4.89, "least_unscreened_plasma_energy_over_polarisations_eV": 2.84, "polarisation_of_plasmon_and_onset": "along c", "lowest_plasmon_eV": 18.61, "interband_onset_eV": null, "reflectance_percent": {"450 nm": 48, "550 nm": 61, "633 nm": 62, "650 nm": 62}, "permittivity_at_633_nm": {"ε1": -0.72, "ε2": 16}, "interband_ε2": {"0.5 eV": 61, "0.75 eV": 26, "1 eV": 40, "1.25 eV": 22, "1.5 eV": 16, "2 eV": 16, "3 eV": 8.7, "5 eV": 7.8}, "plasmonic_quality_−ε1/ε2_at_633_nm": 0.05, "colour_CIELAB": {"L*": 83, "a*": -5, "b*": 11, "C*": 12}, "sunlight_absorbed_by_an_opaque_piece_percent": 38, "daylight_through_a_10_nm_film_percent": 27, "width_of_hyperbolic_range_eV": 0.0, "absorption_of_a_small_sphere_in_water_um2_per_um3": {"400 to 700 nm": 21, "700 to 1350 nm": 3.7}, "mean_interband_ε2_from_800_to_2500_nm": 30}, "ground_state": {"method": "r²SCAN", "program": "dft", "energy_above_hull_meV_per_atom": 81, "magnetic_order": "none"}, "notes_on_the_results": {"notes": ["The free electrons' plasma energy is 4.89 eV (2.8 across c and 7.5 along c). The plasmon is given for light polarised along c, where the crystal conducts best. That polarisation's ε₁ first rises through zero at 2.94 eV, but with an ε₂ of 6.0 that is too damped to count as a plasmon. The lowest zero that is sharp, or has little loss, is the plasmon at 18.61 eV.", "Up to 8 eV, the mean ε₂ of the transitions between bands has a local peak of 7.9 at 6.2 eV. For light polarised along c, the ε₂ of the transitions between bands is already over 1 at 0.3 eV, the lowest energy that is looked at, so no onset is given. A clear window, in which it stays under 1 just above the plasmon, is looked for only where the plasmon lies under 5 eV.", "At 633 nm, by axis, ε is 7.3 + 21i across c and −17 + 5.9i along c. Depending on the polarisation, it reflects 50% across c and 86% along c, a contrast of 36 points.", "Between 0.5 and 5 eV, a small sphere of it in water absorbs with its most prominent peak at 2.61 eV, where its cross-section for each volume is 35 μm² per μm³ and ε is −3.5 + 3.8i for the polarisation that absorbs most. By 5 eV that cross-section has risen further, to 49. The sphere's plasmon needs ε₁ near −3.5 and a small ε₂.", "From 0.48 eV to 2.41 eV, ε₁ is negative for one polarisation and positive for another, and that is the widest of several such stretches. But to count as hyperbolic it has to be larger in size than ε₂ in both, and no such range is 0.05 eV wide. Within that stretch it comes nearest at 0.80 eV, where ε is 21 + 27i across c and −106 + 38i along c."]}, "run_times": {"this_property": ["r²SCAN single point with independent-particle optics (6 atoms, 832 k-points, 85 bands, k·p interpolation between the k-points): 56 s on 4 vCPUs (Intel Xeon)."]}}